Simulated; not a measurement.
{"formula": "Rb2TeSe4", "space_group": "C2/m", "property": "lattice thermal conductivity", "of": {"temperature_K": 300}, "method": {"name": "the phonons' Boltzmann equation with three-phonon, four-phonon and isotope scattering, and wave-like tunnelling between branches, on forces from r²SCAN+rVV10", "program": "The DFT code, phono3py 4.13 and FourPhonon 1.3, with our own scripts for the force constants", "known_error": "In our test of r²SCAN near 300 K on 44 crystals that are bonded in three dimensions, it lay typically 13% above single crystals' measured values and 50% above polycrystals', and one in ten was off by a factor of 2."}, "notes": ["The crystal is taken as perfectly ordered, and any mixing of its elements on one kind of site, as in a solid solution, would usually lower the conductivity, and greatly if their masses differ widely.", "The conductivity is a mean over directions, for the perfect lattice as it is at 0 K, whether or not that survives to this temperature.", "The force constants were fitted to the forces in 206 randomly displaced supercells, with Born charges found by perturbation theory with r²SCAN.", "The strongest bonds set the cubic forces' share, which says little of a loosely held atom.", "The carriers' medians are weighted by the heat that each mode carries, and that of the free path needn't be the product of the other two. These medians follow whichever modes still carry the heat, so more scattering can raise them.", "The carriers' speed along a direction is only its part that way, and the figures that name no direction are of the mean.", "Branches are counted from the lowest at each wavevector.", "The phonons' mesh has 1,638 wavevectors, and a listed mode's share of the heat is that of all its equivalent wavevectors together. The modes nearest Γ also stand for the longer waves that the mesh misses, so their shares, and those of the lowest frequencies, depend on the mesh.", "Tunnelling between branches is in the conductivity, and is left out of the shares of the heat and of the medians.", "Wavevectors q are in the reciprocal axes of the conventional cell.", "The values leave out spin–orbit coupling.", "The remaining notes are on the crystal's structure and ground state.", "Without spin–orbit coupling, a narrow gap in r²SCAN+rVV10 of a compound of Sb, Te, Hg or Tl can be too wide as well as too narrow."], "structure": {"cell": {"a": 10.995, "b": 8.561, "c": 5.283, "beta": 116.24}, "sites": [["Rb", "4i", 0.3235, 0, 0.6662], ["Te", "2a", 0, 0, 0], ["Se", "8j", 0.0849, 0.2373, 0.7381]], "relaxed_in": "r²SCAN+rVV10", "starting_structure": "a calculated one from the Materials Project"}, "values": {"conductivity_W_per_m_K": 0.98, "conductivity_by_axis_W_per_m_K": {"a": 1.0, "b": 0.86, "c": 1.3}, "principal_conductivities_W_per_m_K": [0.69, 0.86, 1.4], "isotopically_pure_conductivity_W_per_m_K": 0.99, "conductivity_in_100_nm_grains_W_per_m_K": 0.84, "conductivity_by_axis_within_one_100_nm_grain_W_per_m_K": {"a": 0.88, "b": 0.72, "c": 1.2}, "frequency_below_which_heat_is_carried_in_100_nm_grains_cm-1": {"50%": 38, "90%": 102}, "percent_of_heat_by_the_lowest_three_branches_in_100_nm_grains": 64, "lattice_thermal_diffusivity_mm2_per_s": 0.77, "isochoric_heat_capacity_MJ_per_m3_K": 1.27, "heat_carriers": {"median_free_path_nm": 9.0, "median_speed_km_per_s": 1.5, "median_lifetime_ps": 5.6, "percent_of_heat_capacity_that_carries_half_the_heat": 2.4}, "heat_carriers_along_the_best_direction": {"median_speed_km_per_s": 1.2, "median_lifetime_ps": 5.0, "percent_of_heat_capacity_that_carries_half_the_heat": 1.8}, "heat_carriers_along_the_worst_direction": {"median_speed_km_per_s": 0.86, "median_lifetime_ps": 6.1, "percent_of_heat_capacity_that_carries_half_the_heat": 1.3}, "frequency_below_which_heat_is_carried_cm-1": {"50%": 34, "90%": 96}, "percent_of_heat_by_frequency_cm-1": {"0 to 20": 26, "20 to 40": 34, "40 to 60": 17, "60 to 80": 10, "80 to 100": 4, "100 to 120": 5, "over 120": 4}, "percent_of_heat_by_branch": {"1": 24, "2": 23, "3": 23, "4": 5, "5": 4, "6": 3, "7 to 21": 19}, "modes_that_carry_the_most_heat": [{"branch": 3, "at": "q = (0, 1/9, 0)", "equivalent_wavevectors": 2, "frequency_cm-1": 12, "speed_km_per_s": 2.8, "lifetime_ps": 60, "percent_of_heat": 2.1}, {"branch": 3, "at": "q = (1/7, 0, −1/13)", "equivalent_wavevectors": 2, "frequency_cm-1": 18, "speed_km_per_s": 3.3, "lifetime_ps": 30, "percent_of_heat": 1.7}, {"branch": 3, "at": "q = (0, 0, 1/13)", "equivalent_wavevectors": 2, "frequency_cm-1": 16, "speed_km_per_s": 2.9, "lifetime_ps": 30, "percent_of_heat": 1.3}, {"branch": 2, "at": "q = (1/7, 1/9, −1/13)", "equivalent_wavevectors": 4, "frequency_cm-1": 12, "speed_km_per_s": 1.7, "lifetime_ps": 51, "percent_of_heat": 1.3}, {"branch": 3, "at": "q = (1/7, 0, 0)", "equivalent_wavevectors": 2, "frequency_cm-1": 12, "speed_km_per_s": 2.5, "lifetime_ps": 41, "percent_of_heat": 1.2}, {"branch": 1, "at": "q = (0, 1/9, 1/13)", "equivalent_wavevectors": 4, "frequency_cm-1": 11, "speed_km_per_s": 1.7, "lifetime_ps": 49, "percent_of_heat": 1.1}, {"branch": 3, "at": "q = (0, 1/9, 1/13)", "equivalent_wavevectors": 4, "frequency_cm-1": 20, "speed_km_per_s": 3.0, "lifetime_ps": 14, "percent_of_heat": 1.0}, {"branch": 1, "at": "q = (1/7, 1/9, 0)", "equivalent_wavevectors": 4, "frequency_cm-1": 9, "speed_km_per_s": 1.5, "lifetime_ps": 56, "percent_of_heat": 1.0}], "heat_capacity_weighted_anharmonic_linewidth_percent_of_frequency": 3.5, "cubic_forces_at_classical_thermal_displacements_percent_of_harmonic": 24, "four_phonon_percent_of_heat_carrying_phonons_scattering": 11, "tunnelling_percent_of_conductivity": 12}, "ground_state": {"method": "r²SCAN+rVV10", "program": "dft", "energy_above_hull_meV_per_atom": 0, "magnetic_order": "none"}, "notes_on_the_results": {"notes": ["The direction of the lowest principal value lies 17° from the normal to b and c.", "The conductivity would be 12% higher without four-phonon scattering, and 1% lower in the relaxation-time approximation.", "Our own correction for the longest sound waves, which phono3py's mesh samples poorly, gives 7% of the conductivity.", "The grains' walls are taken to scatter every phonon. The conductivity in grains includes 0.12 W/(m K) of tunnelling, which was calculated again with the walls' scattering added to the modes' widths. The values by axis within one grain include tunnelling.", "Tunnelling isn't calculated again for the mean values without four-phonon scattering and with one isotope of each element, but is held at 0.11 W/(m K).", "By the fitted force constants, the lowest optical mode at Γ is 42 cm⁻¹, with 70% of its kinetic energy on Se and 30% on Rb; and the lowest mode of the waves that double the cell, at q = (1/2, 1/2, 0), is 29 cm⁻¹, with 54% of its kinetic energy on Se, 26% on Te and 20% on Rb. Under 40 cm⁻¹ the fit can be off by tens of cm⁻¹, and can hide a weak instability. A mode can be low because its atoms are heavy, so these shares needn't show which atom is held most loosely.", "A separate calculation of its harmonic spectrum, by frozen waves, found no imaginary mode at its own wavevectors."]}, "run_times": {"this_property": ["Drawing of randomly displaced supercells: 1 s on 4 vCPUs (AMD EPYC).", "r²SCAN+rVV10 single point, 175 runs: from 8 s (21 atoms, 9 k-points) to 2.4 min (28 atoms, 12 k-points) on 4 vCPUs, summing to 88 min.", "r²SCAN+rVV10 single point, 35 runs: from 6 s (35 atoms, 6 k-points) to 14 s (35 atoms, 12 k-points) on 16 vCPUs, summing to 5.0 min.", "r²SCAN DFPT permittivity and Born charges with their ground state (7 atoms, 96 k-points, further k-points of its own for the field's response): 92 s on 4 vCPUs (AMD EPYC 9R45).", "phono3py and FourPhonon, phonon Boltzmann transport with three-phonon scattering and randomly sampled four-phonon processes, after a fit of force constants to given forces (7 atoms, 1,638 three-phonon q-points): 5.6 min on 16 vCPUs (AMD EPYC).", "Together these used 8.8 vCPU-hours."]}}